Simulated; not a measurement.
{"formula": "Cs2Cu3SnF12", "space_group": "R-3m", "property": "band gap and magnetic moments under pressure", "method": {"name": "r²SCAN, from cells of slightly less and more volume with the shape and atoms relaxed, at 0 K", "program": "dft", "known_error": "In our tests of r²SCAN on nine mostly stiff crystals without moments, the gap's dE/d ln V was on average 1.0 eV from the measured one and its dE/dP 7 meV per GPa, though a soft crystal's error per GPa can be many times that, and those tests say nothing of a magnet's slopes."}, "notes": ["The slopes leave out spin–orbit coupling, which can change them.", "The remaining notes are on the crystal's structure and ground state.", "r²SCAN can choose the wrong magnetic order, or give one to a crystal that really has none."], "caution": "Some of these results are doubtful; see the notes after them.", "values": {"gap_slope_with_pressure_meV_per_GPa": -7.5, "gap_slope_with_log_volume_eV": 0.29, "least_direct_gap_slope_with_log_volume_eV": 0.22, "log_moment_slope_with_log_volume": -0.04, "hydrostatic_bulk_modulus_GPa": 38.7}, "structure": {"cell": {"a": 7.103, "c": 20.447}, "sites": [["Cs", "6c", 0, 0, 0.3935], ["Cu", "9d", 0.5, 0, 0.5], ["Sn", "3a", 0, 0, 0], ["F", "18h", 0.13, 0.87, 0.1825], ["F", "18h", 0.1335, 0.8665, 0.9462]], "relaxed_in": "r²SCAN", "starting_structure": "a calculated one from the Materials Project"}, "ground_state": {"method": "r²SCAN", "program": "dft", "energy_above_hull_meV_per_atom": 0, "band_gap_eV": 1.26, "band_gap_with_spin_orbit_eV": 1.26, "magnetic_order": "ferrimagnetic", "kind_of_order_is_decided_in_this_method": false}, "notes_on_the_results": {"notes": ["With 2% less and more volume (steps of 0.02 in ln V), and the shape and atoms relaxed, in the same magnetic order, the pressure changes by +0.82 and −0.73 GPa, which is a bulk modulus of 38.7 GPa. Each 1% of volume changes a by 0.26% and c by 0.49%.", "The r²SCAN gap changes by −6 meV when squeezed and by +5 meV when stretched, so dE/d ln V is 0.29 eV and dE/dP is −7.5 meV per GPa.", "The least direct gap changes by −5 meV when squeezed and by +4 meV when stretched, so its dE/d ln V is 0.22 eV and its dE/dP is −5.7 meV per GPa.", "The integral of the spin density's size, which is 0.16 μB per atom, changes by +0.08% when squeezed and by −0.08% when stretched, so d ln m/d ln V is −0.04. The net moment doesn't change.", "A slope of under 1 eV in the volume is within the method's error, so even its sign is unsure.", "The remaining notes are on the crystal's structure and ground state.", "The magnetic order is undecided, since the lowest states are too close to rank with confidence.", "The gap depends on the order: in r²SCAN and on the same k-points, another state, with opposed spins and no net moment, has a gap that is 0.19 eV wider.", "A non-collinear magnetic order, of which none was calculated, is likely to be lower.", "In its magnetic order, a distortion shifts atoms by up to 0.02 Å, which is averaged out in the structure that is given.", "Without a U, the gap in r²SCAN of a compound with moments on an open d shell can be several times too narrow."]}, "run_times": {"this_property": ["r²SCAN relaxation in a fixed cell, 9 runs (18 atoms, 135 k-points, spin-polarised): from 20 s (1 step) to 47 s (5 steps) on 16 vCPUs (AMD EPYC), summing to 4.8 min.", "r²SCAN single point with band energies, 3 runs (18 atoms, 135 k-points, bands at 53 k-points, spin-polarised): 18 to 23 s each on 16 vCPUs (AMD EPYC), summing to 62 s.", "Together these used 94 vCPU-minutes."]}}